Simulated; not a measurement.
{"material": "amorphous SiO₂/largely crystalline HfO₂ with an oxide layer of 75% Ba and 25% W", "family": "dipole layers between amorphous silica and largely crystalline hafnia", "design": {"dopant": "W", "codopant": "Ba", "share": 75}, "added_cations_1e14_per_cm2": {"Ba": 5.44, "W": 1.81}, "method": "Learned potentials made this structure. NEP89 quenched the two films, and PET-MAD relaxed them, and then, with every mass set to 25 u, melted the middle of the stack at 5000 K, held it at 3200 K for 4.5 ps, cooled it to 1400 K in 9 ps and then to 100 K, and relaxed it. r²SCAN at 500 eV (PAW, Γ point, dipole correction) then relaxed it for up to 12 steps, towards 0.12 eV/Å. Atoms tagged 0 stayed where the potentials put them, and those tagged 2 moved as one body. The undoped stacks' and crystalline oxides' values were calculated beforehand in the DFT code, with the same PAW files. A threshold shift is the vacuum step of a blank, which is the same stack with a layer of HfO₂, less this stack's.", "check_against_measurements": "This method missed its check: for six elements, differences between mean shifts were 0.32 V off, where 0.25 was allowed and predicting no change gives 0.44. That supports a large change's direction, and not its size. The other quantities are unchecked. No measured shift was compared for Ba. No measured shift was compared for W.", "limits": "There is no silicon channel, gate metal or fixed charge, and the layer was put at the interface by hand. The potentials have no explicit long-range electrostatics. PET-MAD's energies favour large dipoles more than r²SCAN's do, so it probably exaggerates differences between layers. The slab's free faces can set its gap. The melt's height is fixed by an assumed volume for each oxide, which the added thickness mostly repeats.", "note": "This is one small glass. Its step scatters from glass to glass by 0.6 to 1.2 V, depending on the layer, so only the mean of many is a prediction. A state's shares are as the DFT code divides it among the atoms, and another division would give other shares.", "zero_of_the_shifts": "The blank only adds HfO₂ to HfO₂, which should shift nothing, yet its vacuum step lies 0.26 ± 0.05 V from that of the stack with no layer, for an unknown cause. So the zero of these shifts is unsure by about that much, and those from the blank were mostly more negative than the measured ones.", "threshold_shift_of_all_cells_V": {"mean": -1.109, "standard_error": 0.077, "cells": 126, "mean_from_the_stack_with_no_layer": -0.844}, "r2SCAN": {"vacuum_step_hafnia_less_silica_eV": 0.209, "slab_gap_eV": 3.867, "highest_filled_state_shares": {"Si": 0.0, "O": 0.95, "Hf": 0.05, "Ba": 0.0, "W": 0.0}, "lowest_empty_state_shares": {"Si": 0.01, "O": 0.45, "Hf": 0.02, "Ba": 0.03, "W": 0.49}, "threshold_shift_V": -2.075, "largest_force_left_eV_per_angstrom": 0.774, "dopants": {"Ba": {"effective_coordination_number": 5.96, "oxygen_bond_angstrom": 2.741, "share_of_its_oxygens_on_Si": 0.54, "share_of_its_oxygens_on_Hf": 0.31}, "W": {"effective_coordination_number": 3.98, "oxygen_bond_angstrom": 1.778, "share_of_its_oxygens_on_Si": 0.0, "share_of_its_oxygens_on_Hf": 0.25}}, "Si_O_Si_bridges": 43, "oxygens_on_one_Si": 10, "O_O_bonds": 0}, "structure_from_the_learned_potentials": {"cell_angstrom": [10.5, 10.5, 30.0], "elements": "Si O O O O Si O Si O O O O O O O O Si O O O O Si Si O Si Si Si Si O O O O O O O O O Si O O O Si Si O O O Si O Si Si Si Si O O Si O O O O O O O Si Si O O Si Si O Si O O O O O O O Hf O O O O O O Hf Hf Hf Hf Hf Hf Hf O O Hf Hf Hf Hf Hf Hf Hf Hf Hf Hf O O O O O Hf O O O Hf O O Hf O O O O O O O O O O O O O Hf O O Hf O O O O O Hf O O O O O Ba O O Ba Ba Ba O O O O O W W O O Ba Ba O O O", "tags": "00000110011001011111111110001000100000011011111001110100100101001111111022111212111212111222212111111221221221112122111222122212221122221112211211111111111111111111", "positions_angstrom": [[9.438, 1.567, 7.339], [3.667, 6.087, 7.498], [10.252, 8.343, 5.718], [7.912, 2.169, 7.491], [0.241, 3.894, 8.62], [7.746, 9.822, 14.111], [8.944, 8.811, 14.244], [0.986, 3.529, 7.246], [6.335, 0.138, 7.253], [6.858, 5.574, 11.457], [6.154, 10.234, 10.755], [3.45, 8.221, 9.021], [4.907, 9.695, 5.361], [1.365, 2.16, 10.639], [9.073, 8.654, 8.217], [1.744, 3.984, 12.771], [0.2, 6.759, 11.662], [7.776, 1.813, 11.152], [0.776, 5.62, 10.612], [6.541, 9.27, 13.183], [4.132, 10.006, 12.418], [6.354, 6.852, 10.612], [9.064, 1.352, 12.048], [1.289, 7.212, 12.706], [10.132, 4.941, 9.663], [6.342, 1.71, 7.608], [2.511, 9.424, 8.431], [1.383, 8.343, 5.921], [7.116, 10.305, 15.52], [2.467, 2.821, 7.369], [5.47, 8.047, 7.301], [5.261, 2.635, 6.792], [8.388, 0.68, 13.353], [9.355, 0.16, 6.558], [1.267, 4.969, 6.572], [10.402, 2.577, 6.483], [9.43, 6.233, 8.958], [3.481, 10.419, 5.773], [10.253, 1.352, 8.732], [1.717, 10.248, 9.584], [5.398, 6.386, 9.387], [2.72, 5.62, 6.251], [4.118, 1.096, 12.927], [9.01, 4.234, 10.617], [5.968, 1.873, 9.206], [5.327, 7.776, 11.497], [1.404, 2.55, 12.239], [7.583, 8.795, 5.973], [6.082, 9.27, 6.438], [6.246, 1.369, 10.718], [5.532, 9.328, 11.959], [9.074, 7.702, 9.497], [2.229, 6.995, 5.488], [10.014, 0.348, 11.113], [9.071, 9.065, 6.629], [2.196, 9.582, 5.203], [10.315, 2.227, 12.719], [1.453, 8.596, 7.527], [3.56, 4.339, 5.585], [7.578, 7.752, 10.114], [3.37, 10.364, 7.413], [10.127, 7.996, 10.709], [4.518, 7.212, 8.31], [3.714, 2.834, 6.272], [0.263, 0.096, 15.978], [9.374, 6.068, 12.39], [0.266, 1.215, 17.119], [8.284, 4.884, 11.959], [2.494, 1.441, 12.824], [0.611, 0.879, 9.988], [5.09, 1.881, 11.785], [3.457, 1.497, 5.342], [0.371, 9.771, 22.771], [3.875, 1.997, 22.979], [8.032, 5.992, 15.905], [10.419, 0.561, 18.644], [4.002, 8.718, 19.105], [7.374, 0.525, 24.36], [5.642, 3.361, 21.15], [7.37, 9.771, 22.772], [3.96, 3.417, 19.163], [5.668, 5.873, 20.904], [2.192, 3.353, 21.101], [5.622, 6.932, 24.79], [7.386, 4.721, 20.668], [3.873, 0.523, 24.358], [9.024, 2.129, 19.261], [7.367, 10.016, 20.614], [2.092, 7.284, 19.518], [2.122, 8.362, 23.255], [9.123, 3.115, 23.275], [9.121, 4.489, 24.744], [2.124, 1.675, 24.795], [9.141, 7.212, 19.712], [5.622, 8.362, 23.255], [0.31, 10.002, 20.546], [2.309, 2.215, 19.222], [5.66, 2.117, 19.534], [5.648, 7.313, 19.424], [3.88, 4.787, 20.688], [3.889, 10.022, 20.573], [7.372, 5.781, 24.37], [3.872, 5.782, 24.369], [5.652, 8.618, 21.075], [9.122, 6.93, 24.79], [5.621, 9.736, 24.722], [3.87, 6.211, 19.222], [2.12, 4.489, 24.744], [5.623, 3.114, 23.276], [7.496, 8.612, 19.164], [5.489, 6.177, 14.563], [4.077, 0.91, 18.899], [0.372, 5.781, 24.368], [2.095, 5.851, 20.96], [3.87, 4.522, 22.79], [0.373, 0.525, 24.358], [9.119, 0.661, 20.77], [5.614, 0.658, 20.942], [0.275, 8.52, 19.19], [0.371, 4.523, 22.789], [5.622, 4.49, 24.744], [7.373, 4.523, 22.789], [2.137, 8.646, 21.07], [0.372, 2.0, 22.98], [9.125, 9.734, 24.723], [2.121, 6.931, 24.788], [2.341, 7.507, 17.462], [3.872, 7.245, 22.973], [0.371, 7.244, 22.972], [9.122, 8.36, 23.255], [7.479, 6.129, 19.143], [9.073, 3.344, 21.063], [2.124, 3.114, 23.275], [9.123, 1.674, 24.797], [7.372, 7.244, 22.972], [7.374, 1.999, 22.981], [2.052, 0.618, 20.47], [9.472, 2.25, 17.079], [0.393, 4.626, 20.681], [5.625, 1.674, 24.797], [2.123, 9.736, 24.723], [9.136, 5.844, 21.115], [9.121, 8.638, 21.168], [3.868, 9.77, 22.77], [0.772, 9.677, 13.615], [0.317, 6.058, 19.172], [0.407, 3.148, 19.297], [3.538, 5.811, 12.786], [4.522, 9.884, 16.538], [6.958, 2.447, 15.155], [5.855, 4.33, 16.651], [7.256, 0.873, 18.987], [2.442, 5.524, 15.244], [1.743, 1.882, 17.313], [7.324, 3.366, 19.131], [6.273, 5.961, 16.129], [2.017, 7.161, 15.765], [2.9, 8.426, 14.856], [4.7, 1.288, 14.385], [8.987, 8.885, 16.803], [10.248, 4.679, 14.682], [5.725, 7.334, 17.237], [8.091, 3.936, 13.211], [0.269, 7.255, 15.554]]}, "structure_after_r2SCAN": {"cell_angstrom": [10.5, 10.5, 30.0], "elements": "Si O O O O Si O Si O O O O O O O O Si O O O O Si Si O Si Si Si Si O O O O O O O O O Si O O O Si Si O O O Si O Si Si Si Si O O Si O O O O O O O Si Si O O Si Si O Si O O O O O O O Hf O O O O O O Hf Hf Hf Hf Hf Hf Hf O O Hf Hf Hf Hf Hf Hf Hf Hf Hf Hf O O O O O Hf O O O Hf O O Hf O O O O O O O O O O O O O Hf O O Hf O O O O O Hf O O O O O Ba O O Ba Ba Ba O O O O O W W O O Ba Ba O O O", "tags": "00000110011001011111111110001000100000011011111001110100100101001111111022111212111212111222212111111221221221112122111222122212221122221112211211111111111111111111", "positions_angstrom": [[9.438, 1.567, 7.339], [3.667, 6.087, 7.498], [10.252, 8.343, 5.718], [7.912, 2.169, 7.491], [0.241, 3.894, 8.62], [7.944, 9.998, 14.188], [9.245, 9.127, 14.38], [0.986, 3.529, 7.246], [6.335, 0.138, 7.253], [6.923, 5.566, 11.437], [6.34, 10.234, 10.843], [3.45, 8.221, 9.021], [4.907, 9.695, 5.361], [1.412, 2.221, 10.554], [9.073, 8.654, 8.217], [1.955, 3.984, 12.712], [0.267, 6.767, 11.631], [7.895, 1.859, 11.065], [0.827, 5.63, 10.572], [6.753, 9.294, 13.306], [4.308, 9.998, 12.46], [6.414, 6.864, 10.628], [9.164, 1.451, 12.031], [1.361, 7.188, 12.678], [10.165, 4.958, 9.656], [6.342, 1.71, 7.608], [2.511, 9.424, 8.431], [1.383, 8.343, 5.921], [7.322, 10.593, 15.554], [2.467, 2.821, 7.369], [5.47, 8.047, 7.301], [5.261, 2.635, 6.792], [8.416, 0.844, 13.315], [9.355, 0.16, 6.558], [1.267, 4.969, 6.572], [10.402, 2.577, 6.483], [9.43, 6.233, 8.958], [3.481, 10.419, 5.773], [10.253, 1.352, 8.732], [1.744, 10.271, 9.574], [5.414, 6.44, 9.416], [2.72, 5.62, 6.251], [4.194, 1.103, 12.865], [9.069, 4.236, 10.607], [5.987, 1.83, 9.208], [5.479, 7.8, 11.591], [1.523, 2.584, 12.152], [7.583, 8.795, 5.973], [6.082, 9.27, 6.438], [6.372, 1.363, 10.713], [5.742, 9.339, 12.069], [9.119, 7.709, 9.502], [2.229, 6.995, 5.488], [10.1, 0.394, 11.14], [9.071, 9.065, 6.629], [2.196, 9.582, 5.203], [10.443, 2.31, 12.681], [1.453, 8.596, 7.527], [3.56, 4.339, 5.585], [7.633, 7.766, 10.13], [3.37, 10.364, 7.413], [10.208, 8.011, 10.672], [4.518, 7.212, 8.31], [3.714, 2.834, 6.272], [1.493, -0.017, 16.033], [9.438, 6.098, 12.349], [1.591, 1.116, 17.165], [8.366, 4.905, 11.946], [2.584, 1.405, 12.655], [0.646, 0.911, 9.978], [5.218, 1.889, 11.778], [3.457, 1.497, 5.342], [1.722, 9.759, 22.744], [5.227, 1.986, 22.952], [8.599, 5.979, 15.416], [11.718, 0.508, 18.686], [5.195, 8.68, 19.093], [8.725, 0.513, 24.333], [6.993, 3.355, 21.116], [8.721, 9.759, 22.746], [5.31, 3.376, 19.147], [7.005, 5.874, 20.867], [3.544, 3.347, 21.075], [6.973, 6.92, 24.764], [8.728, 4.729, 20.631], [5.225, 0.512, 24.331], [10.383, 2.125, 19.296], [8.717, 9.997, 20.622], [3.452, 7.284, 19.489], [3.474, 8.35, 23.228], [10.474, 3.104, 23.248], [10.472, 4.478, 24.717], [3.475, 1.663, 24.768], [10.498, 7.208, 19.605], [6.974, 8.35, 23.228], [1.644, 9.964, 20.565], [3.656, 2.188, 19.267], [7.008, 2.086, 19.525], [6.97, 7.292, 19.383], [5.229, 4.773, 20.655], [5.216, 9.993, 20.575], [8.723, 5.77, 24.343], [5.223, 5.77, 24.342], [6.963, 8.611, 21.012], [10.473, 6.919, 24.763], [6.972, 9.724, 24.695], [5.212, 6.172, 19.164], [3.472, 4.478, 24.717], [6.975, 3.102, 23.249], [8.815, 8.603, 19.14], [5.84, 6.24, 14.633], [5.404, 0.872, 18.916], [1.723, 5.769, 24.341], [3.441, 5.849, 20.919], [5.222, 4.51, 22.763], [1.724, 0.513, 24.331], [10.45, 0.659, 20.8], [6.972, 0.646, 20.931], [1.658, 8.5, 19.207], [1.723, 4.511, 22.762], [6.973, 4.478, 24.717], [8.724, 4.512, 22.762], [3.485, 8.634, 21.074], [1.724, 1.988, 22.953], [10.476, 9.722, 24.696], [3.472, 6.919, 24.762], [3.477, 7.481, 17.377], [5.224, 7.234, 22.946], [1.723, 7.233, 22.945], [10.474, 8.349, 23.228], [8.791, 6.126, 19.09], [10.436, 3.353, 21.034], [3.476, 3.102, 23.248], [10.475, 1.662, 24.77], [8.723, 7.233, 22.945], [8.726, 1.988, 22.954], [3.384, 0.606, 20.493], [10.831, 2.175, 17.118], [1.74, 4.638, 20.639], [6.977, 1.662, 24.77], [3.475, 9.725, 24.696], [10.486, 5.851, 21.025], [10.45, 8.61, 21.116], [5.219, 9.758, 22.743], [1.156, 9.607, 13.648], [1.663, 6.014, 19.092], [1.775, 3.13, 19.261], [3.686, 5.941, 12.912], [4.848, 9.952, 16.582], [6.739, 2.628, 14.855], [6.633, 4.468, 16.671], [8.632, 0.833, 18.968], [2.59, 5.433, 15.317], [3.132, 1.639, 17.349], [8.671, 3.341, 19.115], [6.955, 6.06, 15.997], [2.481, 7.11, 15.937], [3.202, 8.131, 14.669], [4.667, 1.37, 14.339], [9.515, 9.653, 16.925], [10.586, 4.586, 14.764], [6.858, 7.426, 17.208], [8.183, 3.893, 13.138], [0.744, 7.425, 16.131]]}, "run_times": ["melt and quench of 2 cells with the learned potential PET-MAD, 64 runs (164 atoms): 1,806 to 5,911 s each on 4 vCPUs (AMD EPYC, Intel Xeon).", "r²SCAN relaxation, 127 runs (164 atoms): 127 to 850 s each on 16 vCPUs (AMD EPYC, Intel Xeon).", "HSE06 single point, 4 runs (164 atoms): 457 to 719 s each on 16 vCPUs (AMD EPYC)."]}